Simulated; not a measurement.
{"series": "Loss of OMe2 from Al(OMe2)Z3 as a neutral molecule, in the gas", "what_changes": "the ligand Z, which stays", "about": "These values are gathered from the members' own records, and the series may have further members that aren't given here. A pair of members is compared in the methods that have both. The methods disagree on it if two put it in opposite orders, each by more than any stated margin, and it's otherwise too close to tell if one is within that margin. Signs are counted likewise. A percentage is null where the mean size is within the margin. Agreement between methods doesn't show that they're right.", "quantities": [{"quantity": "the reaction's enthalpy at 298 K, in kJ/mol", "methods_and_checks": ["Single points, in Gaussian bases, on PBE0-D3(BJ) structures, with shared vibrational and spin–orbit terms. CCSD(T) is in a triple-zeta basis, with MP2's correction to quadruple zeta. A member may never have been made. The check that follows covers only the members that are marked as within it. On 25 measured binding enthalpies of neutral ligands (mostly CO on transition metals, and amines and ethers on group 13), ωB97M-V is off by a mean of 13 kJ/mol (12%), and misses the marks that were set beforehand."], "members": [{"member": "AlH3(OMe2) (Z = H)", "note": "It's within the check.", "ωB97M-V": 97.5, "PBE0-D3(BJ)": 95.5, "r²SCAN-D4": 100.1, "ωB97M(2)": 97.1, "CCSD(T)": 99.0}, {"member": "AlMe3(OMe2) (Z = Me)", "note": "It's within the check.", "ωB97M-V": 83.5, "PBE0-D3(BJ)": 78.1, "r²SCAN-D4": 82.8, "ωB97M(2)": 82.7, "CCSD(T)": 86.4}, {"member": "AlEt3(OMe2) (Z = Et)", "note": "It's within the check.", "ωB97M-V": 85.7, "PBE0-D3(BJ)": 79.6, "r²SCAN-D4": 83.3, "ωB97M(2)": 83.8, "CCSD(T)": 87.7}, {"member": "AlF3(OMe2) (Z = F)", "note": "It's within the check.", "ωB97M-V": 148.1, "PBE0-D3(BJ)": 143.4, "r²SCAN-D4": 149.3, "ωB97M(2)": 146.9, "CCSD(T)": 148.8}, {"member": "AlBr3(OMe2) (Z = Br)", "note": "It's within the check.", "ωB97M-V": 131.5, "PBE0-D3(BJ)": 125.3, "r²SCAN-D4": 126.0, "ωB97M(2)": 131.5, "CCSD(T)": 134.5}], "agreement": {"margin": 4.0, "all methods": {"on_each_member's_sign": {"agree": 5, "disagree": 0}, "on_each_pair's_order": {"agree": 9, "disagree": 0, "too_close_to_tell": 1}}, "PBE0-D3(BJ) against ωB97M-V": {"on_each_member's_sign": {"agree": 5, "disagree": 0}, "on_each_pair's_order": {"agree": 9, "disagree": 0, "too_close_to_tell": 1}, "mean_difference": -4.88, "mean_absolute_difference_as_percent_of_the_mean_size": 4.5, "mean_absolute_difference_in_changes_between_members_as_percent_of_their_mean_size": 5.6}, "r²SCAN-D4 against ωB97M-V": {"on_each_member's_sign": {"agree": 5, "disagree": 0}, "on_each_pair's_order": {"agree": 9, "disagree": 0, "too_close_to_tell": 1}, "mean_difference": -0.96, "mean_absolute_difference_as_percent_of_the_mean_size": 2.3, "mean_absolute_difference_in_changes_between_members_as_percent_of_their_mean_size": 11.3}, "ωB97M(2) against ωB97M-V": {"on_each_member's_sign": {"agree": 5, "disagree": 0}, "on_each_pair's_order": {"agree": 9, "disagree": 0, "too_close_to_tell": 1}, "mean_difference": -0.86, "mean_absolute_difference_as_percent_of_the_mean_size": 0.8, "mean_absolute_difference_in_changes_between_members_as_percent_of_their_mean_size": 2.6}, "CCSD(T) against ωB97M-V": {"on_each_member's_sign": {"agree": 5, "disagree": 0}, "on_each_pair's_order": {"agree": 9, "disagree": 0, "too_close_to_tell": 1}, "mean_difference": 2.02, "mean_absolute_difference_as_percent_of_the_mean_size": 1.8, "mean_absolute_difference_in_changes_between_members_as_percent_of_their_mean_size": 3.4}}}, {"quantity": "the length of the bond that breaks, in Å", "methods_and_checks": ["Relaxed in PBE0-D3(BJ), in the DFT code. On 33 measured gas-phase bond lengths, PBE0-D3(BJ) is off by a mean of 0.009 Å (0.5%), and passes the marks that were set beforehand."], "members": [{"member": "AlH3(OMe2) (Z = H)", "PBE0-D3(BJ)": 1.982}, {"member": "AlMe3(OMe2) (Z = Me)", "PBE0-D3(BJ)": 2.023}, {"member": "AlEt3(OMe2) (Z = Et)", "PBE0-D3(BJ)": 2.013}, {"member": "AlF3(OMe2) (Z = F)", "PBE0-D3(BJ)": 1.898}, {"member": "AlBr3(OMe2) (Z = Br)", "PBE0-D3(BJ)": 1.92}]}]}